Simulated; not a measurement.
{"formula": "Ta2Pd3Se8", "space_group": "Pbam", "property": "refractive index and optical absorption", "method": {"name": "r²SCAN by independent particles, moved to HSE06's gap, without excitons, local fields, phonons or spin–orbit coupling", "program": "dft", "known_error": "In our tests on 54 crystals with direct gaps over 1.2 eV, it missed the refractive index measured below the gap by 3% on average, while Abbe numbers were about a quarter too high, and absorption near the edge was often only half the measured."}, "notes": ["The onsets share the error of HSE06's gap. In our tests on nine compounds of Pd, Pt or Ir without moments, none an oxide, fluoride or chloride, HSE06 missed the measured gap by 0.3 eV on average, either way.", "Coordinates of k are in the reciprocal axes of the conventional cell."], "structure": {"cell": {"a": 11.053, "b": 15.456, "c": 3.583}, "sites": [["Pd", "2a", 0, 0, 0], ["Pd", "4g", 0.1406, 0.2782, 0], ["Ta", "4h", 0.2007, 0.8769, 0.5], ["Se", "4g", 0.0322, 0.8434, 0], ["Se", "4g", 0.2223, 0.9996, 0], ["Se", "4h", 0.0679, 0.3759, 0.5], ["Se", "4h", 0.2334, 0.7134, 0.5]], "relaxed_in": "r²SCAN", "starting_structure": "a calculated one from the Materials Project"}, "values": {"refractive_index_at_long_wavelengths": 3.54, "electronic_permittivity": 12.5, "refractive_index_at_589_nm": 3.97, "refractive_index_at_589_nm_by_polarisation": {"along a": 4.05, "along b": 3.48, "along c": 4.33}, "birefringence_at_long_wavelengths": 0.17, "birefringence_at_589_nm": 0.851, "abbe_number": null, "onset_of_direct_absorption_at_1_per_μm_eV": 1.31, "onset_above_band_gap_eV": 0.07, "onset_of_direct_absorption_at_10_per_μm_eV": 1.58, "direct_absorption_at_589_nm_per_μm": 38, "efficiency_of_an_ideal_solar_cell_0.5_μm_thick_by_direct_absorption_percent": 30.5}, "ground_state": {"method": "r²SCAN", "program": "dft", "energy_above_hull_meV_per_atom": 0, "magnetic_order": "none"}, "notes_on_the_results": {"notes": ["Every transition is moved up by 0.34 eV, which makes the least direct gap 1.30 eV, as in HSE06. The band gap in HSE06 is 1.24 eV, and without phonons nothing is absorbed between the two.", "The transition across r²SCAN's least direct gap, at a point near k = (0, 0.22, 0), is weak: its Kane energy 2|p|²/m is 0.53 eV, as a mean over polarisations (1.6 along a, 0.00 along b and 0.00 along c). The first transition at that point whose mean Kane energy is 1 eV or more lies 0.57 eV higher.", "Some polarisation reaches 1 per μm at 1.30 eV, and at 1.52 eV all of them do, a spread of 0.22 eV. By axis, it is first reached at 1.30 eV along a, 1.38 eV along b and 1.52 eV along c.", "Up to 8 eV, the mean ε₂, smoothed, has a peak of 15 at 2.0 eV.", "Light of 589 nm lies above the direct gap, so the index there is the real part of a complex one, which we haven't tested and which can change fast with the wavelength. The mean index doesn't rise from 656 nm to 486, where it is 5.13 and 3.31, so it has no Abbe number.", "Sunlight (AM1.5G) offers 38.0 mA/cm² above the band gap of 1.24 eV, of which a film 500 nm thick on a mirror, with no reflection at its front, absorbs 35.1 by direct transitions. With only the radiative loss of a perfect absorber with that gap, a film's efficiency would be 30.5%.", "The remaining notes are on the crystal's structure and ground state.", "At its size, the gap in r²SCAN is typically 20 to 40% too narrow, by our tests, and can be under half the real one."]}, "run_times": {"this_property": ["HSE06 single point with band energies (26 atoms, 24 k-points, bands at 9 k-points): 63 s on 32 vCPUs (AMD EPYC).", "HSE06 single point (26 atoms, 24 k-points): 4.9 min on 32 vCPUs (AMD EPYC).", "r²SCAN single point with independent-particle optics, 2 runs (26 atoms, 60 k-points): 51 s (1 k-point for the optics, 88 empty bands) and 23 min (163 empty bands) on 16 vCPUs (AMD EPYC).", "Together these used 9.6 vCPU-hours."]}}